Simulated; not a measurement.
{"formula": "IrAsS", "space_group": "P2_13", "property": "large polarons", "method": {"name": "r²SCAN, by Fröhlich's model and Feynman's solution of it, from the band masses, the Born charges and the vibrations at Γ", "program": "dft", "known_error": "In our tests on six simple semiconductors and halides, the electrons' coupling lay within 20% of the value that follows from measurements in five (listed by Devreese, arXiv:cond-mat/0004497) and was half of it in CuCl (whose measured phonon we took from memory), and holes, edges of d or f bands and compounds of Pb, Bi or Po weren't tested."}, "notes": ["Spin–orbit coupling is left out. Where an edge is made of the levels of Ir or As, other than s levels, it can change that carrier's mass severalfold, and the other values change with the mass.", "Masses are in electron masses, at the polar phonons' energy from each band edge, and α is the Fröhlich coupling. The model leaves out short-range forces, which can trap a carrier whatever its α.", "Here k is in the reciprocal vectors of the cell that is given.", "The remaining notes are on the crystal's structure and ground state.", "The gap in r²SCAN is typically 20 to 30% too narrow, by our tests."], "values": {"electron_frohlich_coupling": 0.208, "electron_polaron_binding_meV": 7.0, "electron_polaron_mass_m_e": 0.65, "hole_frohlich_coupling": 0.203, "hole_polaron_binding_meV": 6.9, "hole_polaron_mass_m_e": 0.6, "mean_longitudinal_polar_phonon_meV": 34}, "structure": {"cell": {"a": 5.811}, "sites": [["Ir", "4a", 0.2531, 0.2531, 0.2531], ["As", "4a", 0.6331, 0.6331, 0.6331], ["S", "4a", 0.8628, 0.8628, 0.8628]], "relaxed_in": "r²SCAN", "starting_structure": "a calculated one from the Materials Project"}, "ground_state": {"method": "r²SCAN", "program": "dft", "energy_above_hull_meV_per_atom": 6, "magnetic_order": "none"}, "notes_on_the_results": {"notes": ["ε∞ is 13.83 and ε₀ is 16.9, and 1/ε∞ − 1/ε₀, as a mean over directions, is 0.0130. The longitudinal polar modes that screen most lie between 29 and 36 meV.", "Electrons, at Γ: the conductivity mass is 0.62, and α uses ⟨√m⟩² = 0.62. Summed over the polar modes, α is 0.21, and with a mean phonon of 34 meV the length √(ħ/2mω) is 13.5 Å. The polaron is bound by 7.0 meV, and its mass is 0.65.", "Holes, at a point near k = (0.4, 0.4, 0): the conductivity mass is 0.58, and α uses ⟨√m⟩² = 0.60. Summed over the polar modes, α is 0.20, and with a mean phonon of 34 meV the length √(ħ/2mω) is 13.8 Å. The polaron is bound by 6.9 meV, and its mass is 0.60.", "The remaining notes are on the crystal's structure and ground state.", "The crystal lies 6 meV per atom above another structure of this formula, one built by analogy with a form of IrSbS, in space group Pca2_1."]}, "run_times": {"this_property": ["r²SCAN DFPT Γ-point phonons, permittivity and Born charges with their ground state (12 atoms, 5×5×5 k-mesh, further k-points of its own for the field's response): 44 s on 16 vCPUs (Intel Xeon).", "r²SCAN single point with band energies (12 atoms, 54 k-points, bands at 56 k-points): 17 s on 4 vCPUs (AMD EPYC).", "r²SCAN single point with band energies (12 atoms, 54 k-points, bands at 196 k-points): 11 s on 16 vCPUs (AMD EPYC).", "Together these used 16 vCPU-minutes."]}}